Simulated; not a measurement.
{"formula": "Rb2KUBr6", "space_group": "C2/m", "property": "band gap", "method": {"name": "HSE06, without phonons or spin–orbit coupling", "program": "dft", "known_error": "We have no test on such magnets, and in our tests on four magnetic dioxides of actinides HSE06 missed the measured gap by 0.3 eV on average."}, "notes": ["Spin–orbit coupling, which is left out, splits a partly filled f shell, and may change this gap markedly.", "Coordinates of k are in the reciprocal axes of the conventional cell.", "The remaining notes are on the crystal's structure and ground state.", "The ground state's moments on uranium are the spins alone, without the orbital moments that spin–orbit coupling brings. The real moments on uranium, and their order, may be quite different, or they may vanish.", "r²SCAN+U can choose the wrong magnetic order, or give one to a crystal that really has none."], "caution": "The crystal's structure or ground state is in some doubt; see the notes after the results.", "structure": {"cell": {"a": 14.216, "b": 8.269, "c": 8.416, "beta": 124.28}, "sites": [["Rb", "4i", 0.2477, 0, 0.7249], ["K", "2a", 0, 0, 0], ["U", "2d", 0, 0.5, 0.5], ["Br", "4i", 0.2676, 0, 0.1533], ["Br", "8j", 0.0692, 0.2556, 0.3347]], "relaxed_in": "r²SCAN+U (U = 1 eV on uranium)", "starting_structure": "a calculated one from the Alexandria database"}, "values": {"band_gap_eV": 2.87, "gap_type": "direct", "valence_top_at": "Γ", "conduction_bottom_at": "Γ", "least_direct_gap_eV": 2.87, "band_gap_with_spin_orbit_eV": null, "sizes_of_the_largest_moments_within_atomic_spheres_μB": {"U": 2.78}}, "ground_state": {"method": "r²SCAN+U", "program": "dft", "energy_above_hull_meV_per_atom": 36, "band_gap_eV": 2.37, "band_gap_with_spin_orbit_eV": 2.14, "magnetic_order": "ferromagnetic", "kind_of_order_is_decided_in_this_method": false}, "notes_on_the_results": {"notes": ["Both edges belong to the majority spin.", "The valence bands are as high at the zone-boundary point k = (0, 0, 0.5), to within 0.01 eV.", "HSE06 with spin–orbit coupling isn't set up here for magnets. The change that the coupling makes in r²SCAN+U would leave a gap of 2.65 eV, but what it does to this partly filled shell there needn't hold in HSE06.", "The remaining notes are on the crystal's structure and ground state.", "The magnetic order is undecided, since the lowest states are too close to rank with confidence. The spins lie 8.2 Å or more apart and hardly couple, so they would be paramagnetic at all but the lowest temperatures."]}, "run_times": {"this_property": ["HSE06 single point with band energies, 2 runs (10 atoms, 16 k-points, bands at 4 k-points, spin-polarised): 2.8 to 4.6 min each on 16 vCPUs (Intel Xeon).", "PBEsol+U single point, 2 runs (10 atoms, 6 k-points, spin-polarised): 11 to 31 s each on 4 vCPUs (Intel Xeon).", "PBEsol+U search for the lowest filling of the orbitals (10 atoms, 6 k-points, spin-polarised, light settings): 17 s on 4 vCPUs (Intel Xeon).", "Together these used 2.0 vCPU-hours."]}}